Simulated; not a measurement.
{"formula": "LuYO2(O2)", "space_group": "Cm", "property": "Seebeck coefficient against doping and temperature", "of": {"carriers": "holes"}, "method": {"name": "Boltzmann equation at a constant relaxation time, on r²SCAN's bands with spin–orbit coupling", "program": "The DFT code and BoltzTraP2 26.3.1", "known_error": "In our only tests with gaps over 1 eV in r²SCAN, on three oxides and TiCoSb, whose gaps reach 2.2 eV, it fell short of all 14 measured coefficients, typically by a third."}, "notes": ["r²SCAN puts lutetium's filled 4f level too high, which may make the holes too heavy. In our tests on 66 wide-gap oxides of Lu, their conductivity mass in r²SCAN was typically 1.5 times that on HSE06's bands, and in 20 it was over twice that.", "BoltzTraP2 interpolated the bands from 430 k-points that symmetry leaves distinct, and misses further points near the edges by about 1 meV.", "Each mass is that of one parabolic band with as many holes and the same conductivity or Seebeck coefficient.", "The values without an axis are for grains of all orientations side by side. In so low a symmetry the axes are the conductivity's principal ones, which are found anew at each doping and temperature.", "While one sign of carrier conducts, the coefficient depends on how the relaxation time changes with energy, and not on its length. The second set of values has scattering in proportion to the density of states, which in doped crystals missed measurements by more, nearly always falling short, and sometimes had the wrong sign.", "Doping only moves the Fermi level in the static crystal's bands, which is crude at 10²¹ per cm³. Phonon drag and polarons are left out, and whether the crystal can be so doped or so heated isn't calculated.", "The remaining notes are on the crystal's structure and ground state.", "The gap in r²SCAN is typically 20 to 30% too narrow, by our tests."], "caution": "Some of these results are doubtful; see the notes after them.", "structure": {"cell": {"a": 6.77, "b": 3.65, "c": 6.103, "beta": 96.04}, "sites": [["Lu", "2a", 0, 0, 0], ["Y", "2a", 0.3635, 0, 0.457], ["O", "2a", 0.0346, 0, 0.3693], ["O", "2a", 0.327, 0, 0.0773], ["O", "2a", 0.5872, 0, 0.7842], ["O", "2a", 0.7745, 0, 0.6817]], "relaxed_in": "r²SCAN", "starting_structure": "a calculated one from the Alexandria database"}, "values": {"net_doping_per_cm3": [1e+18, 1e+19, 1e+20, 1e+21], "seebeck_coefficient_microvolt_per_K": {"300 K": [657, 460, 267, 122], "600 K": [788, 590, 394, 215], "900 K": [848, 650, 452, 260]}, "seebeck_coefficient_with_scattering_by_density_of_states_microvolt_per_K": {"300 K": [586, 389, 201, 36], "600 K": [690, 492, 295, 115], "900 K": [760, 562, 364, 177]}, "seebeck_coefficient_by_axis_microvolt_per_K": {"best conducting": {"300 K": [656, 458, 266, 120], "600 K": [789, 591, 395, 218], "900 K": [851, 653, 455, 263]}, "second": {"300 K": [663, 465, 272, 125], "600 K": [788, 590, 394, 213], "900 K": [846, 647, 450, 257]}, "third": {"300 K": [648, 451, 260, 122], "600 K": [776, 578, 382, 203], "900 K": [834, 635, 438, 245]}}, "conductivity_over_relaxation_time_1e18_per_ohm_m_s": {"300 K": [0.012, 0.12, 1.2, 10], "600 K": [0.0094, 0.094, 0.93, 8.6], "900 K": [0.0075, 0.075, 0.75, 7.1]}, "conductivity_over_relaxation_time_by_axis_1e18_per_ohm_m_s": {"best conducting": {"300 K": [0.021, 0.21, 2.1, 18], "600 K": [0.017, 0.17, 1.6, 15], "900 K": [0.014, 0.14, 1.3, 13]}, "second": {"300 K": [0.011, 0.11, 1.1, 10], "600 K": [0.009, 0.09, 0.89, 8.2], "900 K": [0.0071, 0.071, 0.71, 6.8]}, "third": {"300 K": [0.0034, 0.034, 0.33, 2.8], "600 K": [0.0025, 0.025, 0.25, 2.2], "900 K": [0.0019, 0.019, 0.19, 1.8]}}, "fermi_level_below_the_valence_band_top_eV": {"300 K": [-0.13, -0.07, 0.0, 0.09], "600 K": [-0.33, -0.21, -0.09, 0.04], "900 K": [-0.57, -0.39, -0.21, -0.02]}, "conductivity_mass_in_electron_masses": {"300 K": [2.4, 2.4, 2.4, 2.7], "600 K": [3.0, 3.0, 3.0, 3.3], "900 K": [3.7, 3.7, 3.8, 4.0]}, "seebeck_mass_in_electron_masses": {"300 K": [3.6, 3.6, 3.6, 4.6], "600 K": [4.9, 4.9, 5.0, 5.5], "900 K": [5.2, 5.2, 5.2, 5.3]}, "highest_power_factor_over_relaxation_time_1e10_W_per_m_K2_s": {"300 K": 15, "600 K": 40, "900 K": 48}, "doping_at_that_power_factor_per_cm3": {"300 K": 1e+21, "600 K": 1e+21, "900 K": 1e+21}, "seebeck_coefficient_at_that_power_factor_microvolt_per_K": {"300 K": 122, "600 K": 215, "900 K": 260}, "gap_of_these_bands_eV": 4.32}, "ground_state": {"method": "r²SCAN", "program": "dft", "energy_above_hull_meV_per_atom": 17, "magnetic_order": "none"}, "notes_on_the_results": {"notes": ["The bands have a gap of 4.32 eV, against a gap of 4.37 eV without spin–orbit coupling.", "Within 0.3 eV of their top, the valence bands have maxima at a point near k = (0.93, 0, 0.18) (2 valleys, in one spin–orbit branch), at the zone-boundary point k = (1, 0, 0) (one valley, in one spin–orbit branch, 0.02 eV lower), at the zone-boundary point k = (0.5, 0.5, −0.5) (2 valleys, 0.12 eV lower), at the zone-boundary point k = (1, 0, −0.5) (one valley, 0.14 eV lower) and further off at other points. Here k is in the reciprocal axes of the conventional cell. Valleys with a barrier of under 15 meV between them count as one. Where the coupling parts the spins, a valley that is named for a point may lie beside it.", "The highest power factor is sought among the dopings of 10¹⁷ to 10²¹ per cm³ that give the coefficient the carriers' own sign, and leave the Fermi level within 0.5 eV of the gap. At 300, 600 and 900 K it is still rising at one of those limits."]}, "run_times": {"this_property": ["r²SCAN+SOC single point with band energies, 3 runs (6 atoms, 128 k-points): from 39 s (bands at 32 k-points) to 61 s (bands at 288 k-points) on 4 vCPUs (Intel Xeon), summing to 2.3 min.", "BoltzTraP2, band interpolation and Boltzmann transport (6 atoms, 16 bands, 430 irreducible k-points): 23 s on 4 vCPUs (AMD EPYC).", "BoltzTraP2, band interpolation and search for valleys (6 atoms, 16 bands, 430 irreducible k-points): 8 s on 4 vCPUs (Intel Xeon).", "Together these used 11 vCPU-minutes."]}}